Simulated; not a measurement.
{"formula": "NaGe2VO6", "space_group": "C2/c", "property": "surface energy and band edges", "of": {"face": "(1 1 -1)", "termination": "NaO, with GeO at 0.44 Å beneath it as cut"}, "method": {"name": "r²SCAN+U (U = 1 eV on V) on a slab", "program": "dft"}, "notes": ["The cut breaks 11.7 Na–O (2.40 to 2.64 Å), 3.9 Ge–O (1.77 Å) and 3.9 V–O (2.07 Å) bonds per nm², for the two new faces together.", "The slab is bare and stoichiometric. A learned potential (PET-OMat) chose its cut and starting positions, from which r²SCAN+U relaxed it.", "The remaining notes are on the crystal's structure and ground state.", "In our tests on oxides, the gap in r²SCAN with a U missed measured ones by 0.5 eV on average, and was about as often too wide as too narrow.", "r²SCAN+U can choose the wrong magnetic order, or give one to a crystal that really has none."], "caution": "Some of these results are doubtful; see the notes after them.", "structure": {"cell": {"a": 9.982, "b": 8.795, "c": 5.477, "beta": 105.53}, "sites": [["Na", "4e", 0, 0.1911, 0.25], ["Ge", "8f", 0.2119, 0.0965, 0.7672], ["V", "4e", 0, 0.5914, 0.25], ["O", "8f", 0.1069, 0.4147, 0.1357], ["O", "8f", 0.1352, 0.2704, 0.6731], ["O", "8f", 0.1403, 0.0231, 1.004]], "relaxed_in": "r²SCAN+U (U = 1 eV on V)", "starting_structure": "a measured one from the Crystallography Open Database", "slab": {"atoms": 60, "thickness_A": 13.5, "surface_cell": {"a": 6.65, "b": 7.72, "gamma": 92.0}}}, "values": {"surface_energy_J_per_m2": null, "ionisation_energy_eV": null, "electron_affinity_eV": null}, "ground_state": {"method": "r²SCAN+U", "program": "dft", "energy_above_hull_meV_per_atom": 0, "magnetic_order": "antiferromagnetic"}, "notes_on_the_results": {"notes": ["More than 3.5 Å below the face, neighbouring atoms move 0.5 Å against each other as the slab relaxes, so it may no longer be a piece of this crystal. So its figures are unreliable, and none is given as a value.", "In the slab, the orbitals that have a U started from the crystal's own filling. The free atoms were slightly shaken. Some or all of the outer V ions ended in another filling than the crystal's. The outer ions' other fillings weren't searched, and one may lie lower."], "on_the_method": {"known_error": "None applies, since it gives no value."}}, "run_times": {"this_property": ["The learned potential PET-OMat, first guess at the structure, which DFT may not use (20 atoms): 9 s on 4 vCPUs (AMD EPYC).", "The learned potential PET-OMat, screening and relaxations of candidate slabs, 5 runs: from 1.7 min (at most 96 atoms, 1 face) to 9.8 min (at most 96 atoms, 13 faces) on 16 vCPUs, summing to 25 min.", "r²SCAN+U relaxation in a fixed cell, 10 runs (spin-polarised): from 39 s (20 atoms, 4×4×4 k-mesh, 5 steps) to 4.4 min (100 atoms, 6 k-points, cell with vacuum, 7 steps) on 16 vCPUs (AMD EPYC), summing to 19 min.", "r²SCAN+U single point, 17 runs (spin-polarised): from 16 s (20 atoms, 60 k-points) to 30 min (100 atoms, 70 k-points, cell with vacuum) on 16 vCPUs (AMD EPYC), summing to 50 min.", "r²SCAN+U single point with band energies, 3 runs (bands at 29 k-points, spin-polarised, cell with vacuum): from 3.1 min (60 atoms, 16 k-points) to 5.9 min (100 atoms, 12 k-points) on 16 vCPUs (AMD EPYC), summing to 12 min.", "r²SCAN+U single point with band energies (20 atoms, 32 k-points, bands at 1 k-point, spin-polarised): 27 s on 4 vCPUs (AMD EPYC).", "HSE06 single point with band energies (20 atoms, 32 k-points, bands at 1 k-point, spin-polarised): 95 s on 16 vCPUs (AMD EPYC).", "HSE06 single point, 2 runs (40 atoms, spin-polarised, cell with vacuum): 20 min (6 k-points) and 36 min (9 k-points) on 16 vCPUs (AMD EPYC).", "HSE06 single point, unfinished (60 atoms, 6 k-points, spin-polarised, cell with vacuum): 6.7 h on 16 vCPUs (AMD EPYC).", "Together these used 151 vCPU-hours.", "These runs were for 5 cuts of its faces together."]}}